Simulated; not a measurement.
{"material": "amorphous Bi₂₈Te₇₂ oxide", "family": "optical oxide films and glasses", "design": {"base": "Te", "second": "Bi", "second_percent": 28, "third": null, "third_percent": 0, "fourth": null, "fourth_percent": 0}, "nominal_atomic_percent": {"Bi": 9.79, "O": 65.03, "Te": 25.17}, "method": "One cell of this glass, which learned potentials quenched from the melt and DFT then relaxed. One cell's values scatter about the glass's. Springs kept the hot anions from pairing. So fast a quench leaves more disorder than a real glass has, and the composition may really crystallise or unmix. VASP then calculated the cells in r²SCAN+rVV10 at one k-point, without spin. A cell counts as relaxed if no force is over 0.15 eV/Å. A learned potential proposes how the ions follow a strain or a field, and directions in which it slides are pinned. That can leave one cell's modulus a fifth too high. The moduli are Voigt's averages, an upper bound. Neighbours are counted within 1.32 times the cation's usual distance to its three nearest anions, and their means are over the cations. The mean bond length averages each kind of bond's median. The formation energy is from the elements' crystals and molecules, whose runs had their own cutoff and k-meshes, with no correction. The electrons' responses are plain r²SCAN's. ε∞ and the Born charges are from our DFT code, by perturbation theory on a 3×3×3 mesh, and the ions' part of κ from its r²SCAN+rVV10 forces at one k-point. For the charges and the ions' part, our DFT code first relaxed each cell's atoms and volume again, in r²SCAN+rVV10. ε∞, the other values and any relaxed structure shown are of the cells as VASP had relaxed them. The spectrum is VASP's, of independent electrons on a 2×2×2 mesh, with the empty bands raised by HSE06's shift. Tauc's line is fitted where α is 30,000 to 200,000 per cm, and no gap is given where it ends well below the cells' lowest transitions. The index is at 633 nm, from our DFT code's ε∞, with that spectrum's dispersion.", "check_against_measurements": {"summary": "Against measurements on dense films and bulk glasses of oxides and oxynitrides, this method's mean error, and its root-mean-square error in a change, were: density 1% low and 5% (45 cases); Young's modulus 18% low and 21% (29 cases); index 1% high and 3% (34 cases); dielectric constant κ 3% low and 37% (76 cases); Tauc gap 13% low and 23% (31 cases, and 1 with no value). Over amorphous materials of all sorts, they were 1% high and 2% for 50 bond lengths, and 1% high and 13% for 53 coordination numbers. No formation energy or thermal conductivity was compared. Those cases had ε∞, the Born charges and the forces from VASP, so the index and κ with our DFT code's haven't been compared with measurements.", "properties": {"density": {"bar": "met", "least_change_taken_as_resolved": "12%"}, "Young's modulus": {"bar": "missed, with an error in a change of 21% (23% among films), against a bar of 11% and 64% for predicting no change", "least_change_taken_as_resolved": "26%"}, "refractive index": {"bar": "missed, with an error in a change of 4.1% among films, against a bar of 3.5% and 19% for predicting no change", "least_change_taken_as_resolved": "7%"}, "dielectric constant κ": {"bar": "missed, with an error in a change of 37% (45% among films), against a bar of 15% and 90% for predicting no change", "least_change_taken_as_resolved": "57%"}, "Tauc gap": {"bar": "missed, with an error in a change of 23%, against a bar of 9% and 39% for predicting no change", "least_change_taken_as_resolved": "26%"}, "mean bond length": {"bar": "missed, with an error in a change of 2.7% among films, against a bar of 2% and 22% for predicting no change", "least_change_taken_as_resolved": "4%"}, "mean coordination number": {"bar": "missed, with an error in a change of 13% (15% among films), against a bar of 10% and 69% for predicting no change", "least_change_taken_as_resolved": "17%"}}}, "atoms_in_the_cell": {"Bi": 10, "O": 65, "Te": 25}, "density_g_per_cm3": 6.453, "youngs_modulus_gpa": null, "mean_coordination": 4.343, "mean_bond_length_angstrom": 2.103, "formation_energy_ev_per_atom": -1.174, "static_dielectric_constant": 23.121, "refractive_index": 2.258, "tauc_gap_ev": 3.42, "bulk_modulus_gpa": null, "shear_modulus_gpa": null, "electronic_dielectric_constant": 4.788, "hse06_gap_between_levels_at_gamma_ev": 3.735, "failures": [], "structure_from_the_learned_potential": {"cubic_cell_side_angstrom": 11.711, "positions_angstrom": {"Bi": [[0.453, 6.445, 8.116], [9.728, 6.805, 4.301], [3.423, 8.365, 8.845], [2.147, 6.45, 11.668], [3.169, 4.034, 8.638], [6.107, 7.047, 10.815], [11.149, 0.557, 8.766], [8.818, 8.642, 0.943], [5.66, 0.388, 2.292], [5.919, 7.269, 5.6]], "O": [[1.341, 11.328, 5.11], [9.498, 10.815, 8.305], [2.732, 10.535, 10.178], [0.584, 4.073, 8.619], [0.219, 7.316, 3.487], [5.28, 4.783, 9.721], [6.718, 0.722, 9.741], [9.331, 1.703, 9.726], [5.854, 10.038, 3.052], [1.331, 8.036, 10.219], [1.228, 5.061, 1.644], [7.889, 1.606, 7.29], [9.091, 3.38, 5.456], [7.748, 8.271, 4.604], [5.051, 7.356, 3.601], [2.671, 6.237, 8.55], [11.077, 8.439, 0.533], [0.198, 10.461, 7.621], [9.17, 6.834, 2.224], [4.024, 7.701, 10.779], [6.401, 8.011, 1.155], [7.519, 3.89, 11.362], [10.704, 1.633, 7.019], [6.433, 10.334, 6.04], [7.714, 11.256, 1.52], [0.564, 2.668, 11.09], [5.654, 8.228, 8.415], [4.182, 2.493, 4.438], [9.606, 10.181, 5.62], [3.019, 3.933, 11.165], [2.912, 1.19, 11.57], [8.434, 6.479, 11.558], [9.914, 10.99, 11.565], [9.908, 1.403, 1.747], [10.485, 4.883, 3.658], [9.498, 9.37, 2.982], [3.83, 7.9, 6.207], [4.754, 11.119, 8.084], [5.192, 5.099, 5.211], [4.719, 2.23, 8.388], [3.489, 0.056, 2.879], [9.799, 6.294, 7.149], [1.72, 0.874, 7.692], [7.314, 9.034, 10.386], [6.405, 0.746, 4.315], [0.537, 5.555, 6.098], [0.306, 5.676, 10.669], [8.204, 8.514, 7.657], [1.355, 3.891, 4.031], [2.035, 8.186, 1.371], [0.94, 0.742, 2.341], [2.354, 8.846, 4.026], [10.201, 4.454, 0.87], [6.22, 3.744, 3.213], [4.0, 2.896, 1.78], [7.018, 5.338, 7.031], [9.047, 4.018, 8.425], [3.796, 0.097, 5.564], [4.616, 10.769, 0.551], [10.433, 8.433, 9.452], [7.753, 5.653, 4.483], [10.884, 1.71, 4.301], [5.375, 5.383, 0.679], [1.19, 8.053, 6.527], [2.622, 3.814, 6.486]], "Te": [[8.203, 10.046, 4.265], [4.93, 8.61, 2.198], [11.635, 9.264, 10.633], [4.356, 4.083, 3.398], [6.95, 4.129, 5.208], [10.974, 0.354, 3.0], [4.796, 0.696, 9.46], [2.327, 7.284, 5.24], [9.289, 1.567, 5.783], [6.951, 9.648, 8.642], [8.738, 0.621, 0.349], [11.624, 3.99, 2.509], [2.655, 1.042, 4.232], [1.967, 10.925, 6.892], [5.714, 0.36, 6.067], [2.781, 10.986, 0.264], [5.57, 3.832, 11.346], [0.846, 3.705, 5.893], [2.244, 2.797, 0.742], [11.225, 4.014, 10.273], [8.392, 5.814, 8.247], [0.892, 8.842, 2.705], [10.064, 9.263, 7.373], [7.783, 2.473, 9.0], [8.472, 5.196, 1.231]]}}, "structure_relaxed_by_dft": {"cubic_cell_side_angstrom": 11.76, "positions_angstrom": {"Bi": [[0.481, 6.47, 8.168], [9.763, 6.781, 4.351], [3.451, 8.431, 8.926], [2.128, 6.488, 11.728], [3.212, 4.072, 8.697], [6.128, 7.067, 10.879], [11.163, 0.553, 8.723], [8.869, 8.657, 0.933], [5.686, 0.392, 2.357], [5.957, 7.321, 5.601]], "O": [[1.308, 11.371, 5.104], [9.522, 10.818, 8.308], [2.743, 10.567, 10.29], [0.628, 4.072, 8.69], [0.207, 7.383, 3.614], [5.312, 4.827, 9.755], [6.76, 0.714, 9.697], [9.358, 1.694, 9.713], [5.89, 10.07, 3.047], [1.334, 8.076, 10.255], [1.193, 5.189, 1.672], [7.914, 1.657, 7.275], [9.088, 3.42, 5.445], [7.824, 8.306, 4.605], [5.068, 7.436, 3.608], [2.693, 6.303, 8.625], [11.096, 8.44, 0.444], [0.149, 10.48, 7.58], [9.243, 6.858, 2.245], [4.048, 7.771, 10.872], [6.423, 8.047, 1.17], [7.522, 3.958, 11.426], [10.704, 1.669, 7.0], [6.368, 10.325, 6.088], [7.762, 11.349, 1.553], [0.564, 2.699, 11.175], [5.698, 8.235, 8.506], [4.205, 2.498, 4.363], [9.629, 10.24, 5.626], [2.997, 3.946, 11.166], [2.873, 1.198, 11.615], [8.469, 6.521, 11.633], [9.915, 10.97, 11.623], [10.023, 1.324, 1.747], [10.563, 4.892, 3.672], [9.568, 9.429, 2.988], [3.871, 7.937, 6.243], [4.719, 11.148, 8.173], [5.229, 5.162, 5.179], [4.639, 2.2, 8.552], [3.498, 0.072, 2.922], [9.855, 6.29, 7.168], [1.646, 0.837, 7.679], [7.411, 9.038, 10.418], [6.394, 0.713, 4.407], [0.617, 5.566, 6.145], [0.289, 5.695, 10.696], [8.231, 8.537, 7.674], [1.384, 3.938, 4.039], [2.004, 8.186, 1.444], [0.978, 0.831, 2.407], [2.362, 8.876, 4.099], [10.235, 4.49, 0.871], [6.25, 3.743, 3.201], [4.049, 2.921, 1.715], [7.069, 5.373, 7.014], [9.064, 4.039, 8.46], [3.787, 0.104, 5.61], [4.629, 10.873, 0.589], [10.525, 8.433, 9.4], [7.768, 5.666, 4.459], [10.897, 1.772, 4.299], [5.34, 5.393, 0.67], [1.24, 8.076, 6.59], [2.65, 3.77, 6.51]], "Te": [[8.273, 10.07, 4.247], [4.959, 8.66, 2.197], [11.662, 9.28, 10.624], [4.391, 4.083, 3.329], [6.947, 4.172, 5.214], [11.086, 0.368, 3.069], [4.83, 0.646, 9.564], [2.37, 7.304, 5.303], [9.302, 1.616, 5.755], [7.003, 9.644, 8.69], [8.818, 0.599, 0.376], [11.714, 4.042, 2.513], [2.683, 1.061, 4.275], [1.921, 10.95, 6.875], [5.71, 0.309, 6.144], [2.793, 11.044, 0.313], [5.597, 3.864, 11.377], [0.89, 3.723, 5.899], [2.252, 2.809, 0.706], [11.29, 4.02, 10.306], [8.435, 5.818, 8.249], [0.91, 8.87, 2.798], [10.093, 9.287, 7.354], [7.812, 2.457, 9.004], [8.529, 5.238, 1.252]]}}, "notes_on_the_results": {"why_null": "Values of youngs_modulus_gpa, bulk_modulus_gpa and shear_modulus_gpa that aren't known to be sound are left out."}, "run_times": ["r²SCAN response to a field in our DFT code, 8 runs (100 to 103 atoms): 35 to 46 s each on one H100.", "r²SCAN+rVV10 relaxation in our DFT code, 4 runs (100 to 103 atoms): 116 to 216 s each on 8 vCPUs (AMD EPYC, Intel Xeon).", "r²SCAN+rVV10 force constants in our DFT code, along moves proposed by the learned potential PET-MAD-S 1.6, 4 runs (100 to 103 atoms): 193 to 664 s each on 8 vCPUs (AMD EPYC, Intel Xeon)."]}